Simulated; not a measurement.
{"formula": "Sr3MgSb2O9", "space_group": "P-3m1", "property": "shifts of the vibrations at Γ with pressure", "method": {"name": "harmonic modes at Γ, from force constants by perturbation theory in r²SCAN, in cells with 2% less and more volume, with the shape and atoms relaxed", "program": "The DFT code, with our own scripts for the modes and their slopes", "known_error": "In our tests on 14 insulators without moments, half of 62 measured slopes, all under 10 cm⁻¹ per GPa, were met within 0.4, and nine in ten within 1.1."}, "notes": ["A Grüneisen parameter is −d ln ν/d ln V, and a slope is that times the frequency over the bulk modulus, both at zero pressure and 0 K.", "A line whose frequency is imaginary or zero is given no shift.", "In our tests, two codes' Grüneisen parameters differed by up to 0.15 for lines above 170 cm⁻¹, and mostly by up to 0.4 for those from 90 to 150, and none under 90 was compared. For a line near 90 cm⁻¹ that pressure softens fast, they were −5.9 and −4.4.", "Polar modes are taken at their transverse frequencies.", "A negative frequency is an imaginary one.", "The values leave out spin–orbit coupling.", "The remaining notes are on the crystal's structure and ground state.", "The gap in r²SCAN is typically 20 to 30% too narrow, by our tests."], "caution": "Some of these results are doubtful; see the notes after them.", "values": {"highest_mode_slope_cm-1_per_GPa": null, "highest_mode_gruneisen_parameter": null, "least_gruneisen_parameter_of_modes_from_50_cm-1": null, "modes": [{"frequency_cm-1": -71, "symmetry": "A1u", "allowed_in": "neither Raman nor infrared", "gruneisen_parameter": null, "slope_cm-1_per_GPa": null, "kinetic_energy_and_motion": "O 100%"}, {"frequency_cm-1": -63, "symmetry": "Eu", "allowed_in": "infrared", "gruneisen_parameter": null, "slope_cm-1_per_GPa": null, "kinetic_energy_and_motion": "O 99%"}, {"frequency_cm-1": 77, "symmetry": "A2g", "allowed_in": "neither Raman nor infrared", "gruneisen_parameter": null, "slope_cm-1_per_GPa": null, "kinetic_energy_and_motion": "O 100%"}, {"frequency_cm-1": 97, "symmetry": "A2u", "allowed_in": "infrared", "gruneisen_parameter": null, "slope_cm-1_per_GPa": null, "kinetic_energy_and_motion": "Sr 85%"}, {"frequency_cm-1": 99, "symmetry": "Eu", "allowed_in": "infrared", "gruneisen_parameter": null, "slope_cm-1_per_GPa": null, "kinetic_energy_and_motion": "Sr 77%"}, {"frequency_cm-1": 103, "symmetry": "Eg", "allowed_in": "Raman", "gruneisen_parameter": null, "slope_cm-1_per_GPa": null, "kinetic_energy_and_motion": "Sr 72%, O 17%"}, {"frequency_cm-1": 109, "symmetry": "Eg", "allowed_in": "Raman", "gruneisen_parameter": null, "slope_cm-1_per_GPa": null, "kinetic_energy_and_motion": "O 63%, Sr 25%"}, {"frequency_cm-1": 119, "symmetry": "A1g", "allowed_in": "Raman", "gruneisen_parameter": null, "slope_cm-1_per_GPa": null, "kinetic_energy_and_motion": "Sr 94%"}, {"frequency_cm-1": 126, "symmetry": "A2u", "allowed_in": "infrared", "gruneisen_parameter": null, "slope_cm-1_per_GPa": null, "kinetic_energy_and_motion": "Sr 68%, O 22%"}, {"frequency_cm-1": 129, "symmetry": "Eu", "allowed_in": "infrared", "gruneisen_parameter": null, "slope_cm-1_per_GPa": null, "kinetic_energy_and_motion": "Sr 79%"}, {"frequency_cm-1": 221, "symmetry": "Eu", "allowed_in": "infrared", "gruneisen_parameter": null, "slope_cm-1_per_GPa": null, "kinetic_energy_and_motion": "O 99%"}, {"frequency_cm-1": 231, "symmetry": "A1u", "allowed_in": "neither Raman nor infrared", "gruneisen_parameter": null, "slope_cm-1_per_GPa": null, "kinetic_energy_and_motion": "O 100%"}, {"frequency_cm-1": 260, "symmetry": "A1g", "allowed_in": "Raman", "gruneisen_parameter": null, "slope_cm-1_per_GPa": null, "kinetic_energy_and_motion": "Sb 78%, O 18%"}, {"frequency_cm-1": 280, "symmetry": "Eu", "allowed_in": "infrared", "gruneisen_parameter": null, "slope_cm-1_per_GPa": null, "kinetic_energy_and_motion": "O 62%, Sb 33%"}, {"frequency_cm-1": 286, "symmetry": "Eg", "allowed_in": "Raman", "gruneisen_parameter": null, "slope_cm-1_per_GPa": null, "kinetic_energy_and_motion": "Sb 59%, O 40%"}, {"frequency_cm-1": 292, "symmetry": "A2u", "allowed_in": "infrared", "gruneisen_parameter": null, "slope_cm-1_per_GPa": null, "kinetic_energy_and_motion": "O 58%, Sb 26%"}, {"frequency_cm-1": 346, "symmetry": "A2u", "allowed_in": "infrared", "gruneisen_parameter": null, "slope_cm-1_per_GPa": null, "kinetic_energy_and_motion": "Mg 50%, O 38%"}, {"frequency_cm-1": 351, "symmetry": "Eu", "allowed_in": "infrared", "gruneisen_parameter": null, "slope_cm-1_per_GPa": null, "kinetic_energy_and_motion": "Mg 67%, O 26%"}, {"frequency_cm-1": 369, "symmetry": "Eg", "allowed_in": "Raman", "gruneisen_parameter": null, "slope_cm-1_per_GPa": null, "kinetic_energy_and_motion": "O 87%"}, {"frequency_cm-1": 376, "symmetry": "Eu", "allowed_in": "infrared", "gruneisen_parameter": null, "slope_cm-1_per_GPa": null, "kinetic_energy_and_motion": "O 74%, Mg 23%"}, {"frequency_cm-1": 404, "symmetry": "A2u", "allowed_in": "infrared", "gruneisen_parameter": null, "slope_cm-1_per_GPa": null, "kinetic_energy_and_motion": "O 65%, Mg 29%"}, {"frequency_cm-1": 426, "symmetry": "A1g", "allowed_in": "Raman", "gruneisen_parameter": null, "slope_cm-1_per_GPa": null, "kinetic_energy_and_motion": "O 86%"}, {"frequency_cm-1": 579, "symmetry": "Eu", "allowed_in": "infrared", "gruneisen_parameter": null, "slope_cm-1_per_GPa": null, "kinetic_energy_and_motion": "O 100%; stretches Sb–O"}, {"frequency_cm-1": 674, "symmetry": "Eg", "allowed_in": "Raman", "gruneisen_parameter": null, "slope_cm-1_per_GPa": null, "kinetic_energy_and_motion": "O 93%; stretches Sb–O"}, {"frequency_cm-1": 703, "symmetry": "A2u", "allowed_in": "infrared", "gruneisen_parameter": null, "slope_cm-1_per_GPa": null, "kinetic_energy_and_motion": "O 93%; stretches Sb–O"}, {"frequency_cm-1": 715, "symmetry": "Eu", "allowed_in": "infrared", "gruneisen_parameter": null, "slope_cm-1_per_GPa": null, "kinetic_energy_and_motion": "O 92%; stretches Sb–O"}, {"frequency_cm-1": 804, "symmetry": "A2u", "allowed_in": "infrared", "gruneisen_parameter": null, "slope_cm-1_per_GPa": null, "kinetic_energy_and_motion": "O 98%; stretches Sb–O"}, {"frequency_cm-1": 814, "symmetry": "A1g", "allowed_in": "Raman", "gruneisen_parameter": null, "slope_cm-1_per_GPa": null, "kinetic_energy_and_motion": "O 95%; stretches Sb–O"}], "bulk_modulus_GPa": 145, "percent_change_of_axes_for_1_percent_of_volume": {"a": 0.34, "c": 0.32}}, "structure": {"cell": {"a": 5.638, "c": 6.935}, "sites": [["Sr", "1a", 0, 0, 0], ["Sr", "2d", "1/3", "2/3", 0.3481], ["Mg", "1b", 0, 0, 0.5], ["Sb", "2d", "1/3", "2/3", 0.8264], ["O", "3e", 0.5, 0, 0], ["O", "6i", 0.1687, 0.8313, 0.674]], "relaxed_in": "r²SCAN", "starting_structure": "a calculated one from the Alexandria database"}, "ground_state": {"method": "r²SCAN", "program": "dft", "energy_above_hull_meV_per_atom": 0, "magnetic_order": "none"}, "notes_on_the_results": {"notes": ["An imaginary frequency means that in r²SCAN the crystal would distort along that vibration. Moving the atoms along the vibration at 71i cm⁻¹ would lower the space group to P321.", "No shift counts as a value, since the structure is unstable as calculated.", "Its harmonic spectrum, by frozen waves, has a mode of 137i cm⁻¹ at A, so the crystal may distort at 0 K, and all of this is for the undistorted structure."]}, "run_times": {"this_property": ["r²SCAN relaxation in a fixed cell, 5 runs (15 atoms, 288 k-points): from 10 s (2 steps) to 17 s (5 steps) on 16 vCPUs (AMD EPYC), summing to 68 s.", "r²SCAN DFPT Γ-point phonons with their ground state, 3 runs (15 atoms, 100 k-points): 24 to 43 s each on 16 vCPUs (Intel Xeon), summing to 97 s.", "Together these used 44 vCPU-minutes."]}}